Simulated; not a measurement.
{"formula": "Ra2CeTaO6", "space_group": "C2/m", "property": "magnetic ground state among collinear orders", "method": {"name": "r²SCAN+U (U = 1 eV on Ce)", "program": "dft", "known_error": "On oxides and halides of Ce and uranium we have tested it on only two measured magnets, which are too few to give its error."}, "notes": ["The moments are spins alone, and a site's is that within a sphere whose radius is about 0.4 of its atom's shortest bond.", "The values with spin–orbit coupling rest on a further run, with no atom moved and the spins started along c. All the others leave it out. A small change in Ce's spin doesn't show that the coupling matters little.", "Nearly all the compounds of Ra from which the hull is built are copies of like elements' compounds, so a missing competing phase is likelier than usual.", "The electrons with a U may settle in several states, and this is the lowest that a search found in this cell. The moment on Ce is the spin alone, without the orbital moment, which opposes the spin and is usually larger.", "In our tests on UO₂, CeO₂ and CeF₃, the gap in r²SCAN+U was about 1 to 3 eV too narrow (against the measured gaps in Chen and Kaltsoyannis, J. Phys. Chem. C 126, 11426, 2022; Lukens et al., Chemical Science, 2023; and Itoh et al., Journal of Luminescence, 2009)."], "caution": "Some of these results are doubtful; see the notes after them.", "values": {"magnetic_order": "ferromagnetic", "kind_of_order_is_decided_in_this_method": false, "net_moment_μB_per_formula_unit": 1.0, "magnetisation_T": 0.07, "site_moments_μB": {"Ce": 0.93}, "with_spin_orbit": {"sizes_of_spin_moments_μB": {"Ce": 0.92}, "net_spin_moment_μB_per_formula_unit": 0.99}, "without_it_on_the_same_k_points": {"sizes_of_spin_moments_μB": {"Ce": 0.93}, "net_spin_moment_μB_per_formula_unit": 1.0}, "list_of_orders": [{"order": "spins opposed in half of the Ce–Ce pairs at 6.16 Å", "energy_meV_per_magnetic_atom": -0.1}, {"order": "spins opposed in 2/3 of the Ce–Ce pairs at 6.16 Å", "energy_meV_per_magnetic_atom": 0.0}, {"order": "parallel spins", "energy_meV_per_magnetic_atom": 0}, {"order": "no moments", "energy_meV_per_magnetic_atom": 890}]}, "structure": {"cell": {"a": 10.668, "b": 6.157, "c": 6.174, "beta": 125.32}, "sites": [["Ra", "4i", 0.2497, 0, 0.7492], ["Ce", "2a", 0, 0, 0], ["Ta", "2d", 0, 0.5, 0.5], ["O", "4i", 0.2709, 0, 0.2422], ["O", "8j", 0.0146, 0.2702, 0.286]], "relaxed_in": "r²SCAN+U (U = 1 eV on Ce)", "starting_structure": "a guess, made by putting other elements into another crystal's structure, with its cell estimated from like compounds, by learned potentials and a fit to DFT's volumes"}, "ground_state": {"method": "r²SCAN+U", "program": "dft", "energy_above_hull_meV_per_atom": 0}, "notes_on_the_results": {"notes": ["By their coarse meshes of k-points, the list's energies can be several meV off.", "The lowest orders that were compared lie within 1 meV per magnetic atom of each other, so in this method the crystal would order only below about 10 K, if at all, unless other pairs of spins couple more strongly.", "The magnetic order is undecided, since the lowest states are too close to rank with confidence. One of them has opposed spins and no net moment, and the values are for another.", "No state is clearly lower than this one, of those found from seven collinear starts. The list's distances and energies, per Ce, are from rougher runs with fewer k-points, on the structure relaxed from parallel spins. With the full k-points, and relaxed only where that promised a gain, the best other state lies 0.1 meV per Ce lower. That is so slight that parallel spins are shown by convention. In the list, the state at +890 is a metal."]}}